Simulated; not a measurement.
{"formula": "Cs5PtO2Se", "space_group": "P4/mmm", "property": "effective masses", "method": {"name": "r²SCAN+rVV10 without spin–orbit coupling or phonons, as the bare bands' conductivity masses, averaged over each edge's carriers at 300 K", "program": "The DFT code and BoltzTraP2 26.3.1"}, "notes": ["A carrier's mass is the harmonic mean over directions.", "The distance to the next band is the least at one k-point, among the states within 0.1 eV of the edge.", "The masses are averaged over magnetic domains.", "Spin–orbit coupling on its heavy atoms can change the masses markedly.", "The moments are held in their order, which a real crystal may have lost at 300 K. Another order, even of nearly the same energy, can halve or double a heavy mass.", "The remaining notes are on the crystal's structure and ground state.", "Without a U, the gap in r²SCAN+rVV10 of a compound with moments on an open d shell can be several times too narrow.", "The magnetic orders were compared without spin–orbit coupling, which is strong on Pt, and can change which is lowest.", "r²SCAN+rVV10 can choose the wrong magnetic order, or give one to a crystal that really has none."], "caution": "Some of these results are doubtful; see the notes after them.", "values": {"electron_mass_mₑ": 7.8, "electron_masses_by_direction_mₑ": {"in the ab plane": 12, "along c": 4.5}, "electron_density_of_states_mass_mₑ": 6.0, "effective_density_of_conduction_states_at_300_K_per_cm3": 3.6e+20, "distance_to_the_next_conduction_band_of_its_spin_eV": 0.35, "hole_mass_mₑ": 3.4, "hole_masses_by_direction_mₑ": {"in the ab plane": 2.9, "along c": 5.2}, "hole_density_of_states_mass_mₑ": 3.9, "effective_density_of_valence_states_at_300_K_per_cm3": 2e+20, "distance_to_the_next_valence_band_of_its_spin_eV": 0.24}, "structure": {"cell": {"a": 5.826, "c": 9.57}, "sites": [["Cs", "1a", 0, 0, 0], ["Cs", "4i", 0, 0.5, 0.2656], ["Pt", "1b", 0, 0, 0.5], ["O", "2g", 0, 0, 0.2985], ["Se", "1c", 0.5, 0.5, 0]], "relaxed_in": "r²SCAN+rVV10", "starting_structure": "a calculated one from the Alexandria database"}, "ground_state": {"method": "r²SCAN+rVV10", "program": "dft", "energy_above_hull_meV_per_atom": 3, "magnetic_order": "antiferromagnetic"}, "notes_on_the_results": {"notes": ["The gap of these bands, 0.18 eV, is well under HSE06's, 1.48, but HSE06 can overstate the gaps of such compounds, so either may be the nearer.", "The real crystal may be a metal, without these band edges.", "The magnetic cell is twice as large as the crystal's primitive cell. That folds the bands, so the next band can be the same one, brought from another wavevector.", "The remaining notes are on the crystal's structure and ground state.", "In its magnetic order, a distortion strains the crystal by up to 0.4% and shifts atoms by up to 0.05 Å, which is averaged out in the structure that is given."], "on_the_method": {"known_error": "We have no test on magnets or on bands as narrow as its electrons' and holes', whose masses depend strongly on the functional, and whose real carriers often hop as small polarons."}}, "run_times": {"this_property": ["r²SCAN+rVV10 single point with band energies, 5 runs (18 atoms, 192 k-points, spin-polarised): from 47 s (bands at 24 k-points) to 5.7 min (bands at 320 k-points) on 16 vCPUs, summing to 12 min.", "BoltzTraP2, band interpolation and Boltzmann transport (18 atoms, 8 bands, 256 irreducible k-points): 1 s on 4 vCPUs (AMD EPYC).", "Together these used 3.3 vCPU-hours."]}}